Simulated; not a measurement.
{"formula": "TiAs2O7", "space_group": "C2/c", "property": "point defect", "of": {"defect": "As on Ti's site"}, "method": {"name": "HSE06 supercell at one k-point, with the atoms held where r²SCAN left them after a search in PBEsol, and corrected for its size", "program": "VASP 6.6.1, with our DFT code for the band gap and the permittivities, and pydefect 0.10.1 for the correction", "known_error": "This sort of defect wasn't checked systematically, but donors' levels deeper than 0.1 eV were 0.3 eV from measured ones on average, and anion vacancies' 0.5 eV."}, "notes": ["Charges from +1 to −1 were calculated, in a supercell of 80 atoms whose images lie 10.3 Å apart. There, at one mean-value k-point, away from Γ, VASP relaxed nine defect structures with PBEsol, and then, with r²SCAN, the best at each charge that the defect held. A relaxation stops, often at its first step in the second functional, once it is predicted to gain under 4 meV more in the first or 8 meV in the second, and that gain is counted. One that runs out of steps may have up to 50 meV left. The size correction (after Kumagai and Oba) uses a static permittivity of 14 to 21 by axis.", "Only the nearest neighbours are listed, so longer bonds may be left out.", "In such a compound of Ti, HSE06's gap may be too wide as well as too narrow, and the levels' depths err with it.", "The remaining notes are on the crystal's structure and ground state.", "In a wide-gap oxide of Ti, V, Nb, Ta, Mo or W, the gap in r²SCAN is typically 0 to 15% below the measured edge of absorption, by our tests."], "caution": "Some of these results are doubtful; see the notes after them.", "structure": {"cell": {"a": 6.903, "b": 7.973, "c": 9.459, "beta": 103.96}, "sites": [["Ti", "4a", 0, 0, 0], ["As", "8f", 0.1945, 0.3664, 0.1988], ["O", "4e", 0, 0.4716, 0.25], ["O", "8f", 0.1059, 0.1817, 0.13], ["O", "8f", 0.1296, 0.1607, 0.6466], ["O", "8f", 0.2408, 0.0086, 0.9228]], "relaxed_in": "r²SCAN", "starting_structure": "a measured one from the Crystallography Open Database"}, "values": {"host_band_gap_eV": 4.58, "stable_charges": [1, -1], "transition_levels": [{"charges": "+1/-1", "above_valence_band_eV": 3.31, "below_conduction_band_eV": 1.27}]}, "ground_state": {"method": "r²SCAN", "program": "our DFT code", "energy_above_hull_meV_per_atom": 0, "magnetic_order": "none"}, "notes_on_the_results": {"notes": ["VASP then ran HSE06 on three of the defect's structures and on the perfect cell, with the atoms held. Those are the states that were stable in r²SCAN or might become so, and the hybrid hasn't tested any other charge. The valence-band top is the perfect cell's highest level, moved by r²SCAN's step from its k-point to the true top, and the gap of 4.6 eV is HSE06's by our DFT code.", "As the Fermi level rises through the gap, the defect's charge goes from +1 to −1. (+1/−1) lies 3.31 eV above the valence-band top and 1.27 eV below the conduction-band bottom. It takes more than one electron at once (negative U), and there the charge 0 lies 0.16 eV higher.", "Counting from the valence-band top, the study from r²SCAN's energies, in the same gap, has (+1/−1) at 3.27 eV.", "At a charge of +1, it has 6 O at 1.83 to 1.87 Å, where Ti had 6 O at 1.93 to 1.97 Å. At a charge of −1, it has 6 O at 2.00 to 2.09 Å, where Ti had 6 O at 1.93 to 1.97 Å.", "Another form of this crystal is 5 meV per atom lower, so this one may be unstable to a distortion that this supercell can't hold."]}, "run_times": {"this_property": ["Our DFT code, r²SCAN single point (20 atoms, 45 k-points): 10 s on 4 vCPUs (AMD EPYC).", "Our DFT code, HSE06 single point with band energies (20 atoms, 30 k-points, bands at 3 k-points): 74 s on 16 vCPUs (AMD EPYC).", "Our DFT code, r²SCAN single point with band energies (20 atoms, 75 k-points, bands at 4 k-points): 29 s on 4 vCPUs (AMD EPYC).", "Our DFT code, r²SCAN DFPT Γ-point phonons, permittivity and Born charges with their ground state (20 atoms, 45 k-points, further k-points of its own for the field's response): 58 s on 16 vCPUs (AMD EPYC).", "pydefect, finite-size charge corrections, 10 runs: 2 to 3 s each on 4 vCPUs, summing to 22 s.", "Its runs, timed or not, include those on the perfect crystal, and the semilocal search for the defect's structures."]}}